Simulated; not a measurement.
{"formula": "SrGeSeO6", "space_group": "P312", "property": "electric field gradients and quadrupole couplings", "method": {"name": "r²SCAN", "program": "dft", "known_error": "In our tests on 74 crystals, 83 quadrupole couplings of various elements lay typically 10% from the measured ones, and within 25% four times in five, though small ones can be far off."}, "notes": ["The gradients are for atoms at rest. Vzz is the tensor's principal value of largest size. A coupling is the size of eQVzz/h, for the isotope's tabulated quadrupole moment Q (Stone, IAEA, INDC(NDS)-0833, 2021).", "The remaining notes are on the crystal's structure and ground state.", "The gap in r²SCAN is typically 20 to 30% too narrow, by our tests."], "structure": {"cell": {"a": 4.903, "c": 5.443}, "sites": [["Sr", "1a", 0, 0, 0], ["Ge", "1d", "1/3", "2/3", 0.5], ["Se", "1f", "2/3", "1/3", 0.5], ["O", "6l", 0.3882, 0.013, 0.6908]], "relaxed_in": "r²SCAN", "starting_structure": "a calculated one from the Open Quantum Materials Database"}, "values": {"sites": {"Sr": {"Vzz_1e21_V_per_m2": -8.08, "asymmetry": 0.0, "isotope": "87Sr", "quadrupole_coupling_size_MHz": 59.6, "highest_NQR_line_MHz": 9.93}, "Ge": {"Vzz_1e21_V_per_m2": 1.78, "asymmetry": 0.0, "isotope": "73Ge", "quadrupole_coupling_size_MHz": 8.44, "highest_NQR_line_MHz": 1.41}, "Se": {"Vzz_1e21_V_per_m2": 0.73, "asymmetry": 0.0}, "O": {"Vzz_1e21_V_per_m2": 13.9, "asymmetry": 0.65, "Vzz_axis": "at 15° to its shortest bond (to Se)", "isotope": "17O", "quadrupole_coupling_size_MHz": 8.59, "highest_NQR_line_MHz": 2.41}}}, "ground_state": {"method": "r²SCAN", "program": "dft", "energy_above_hull_meV_per_atom": 112, "magnetic_order": "none"}, "notes_on_the_results": {"notes": ["By Löwdin's projections, O's p orbital along the axis of Vzz holds 1.41 electrons, and the two across it 1.78 each on average. These counts move charge from anions to cations, so they compare only between sites with like neighbours, and to about 0.03 electron. In our tests such counts followed large changes of a gradient, but not always those of about 10%."]}, "run_times": {"this_property": ["r²SCAN single point with electric field gradients (9 atoms, 448 k-points): 10 s on 4 vCPUs (AMD EPYC).", "r²SCAN single point (9 atoms, 448 k-points): 15 s on 4 vCPUs (AMD EPYC).", "Together these used 1.7 vCPU-minutes."]}}